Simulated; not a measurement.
{"formula": "Ce2PmHoN4", "space_group": "P2/m", "property": "magnetic ground state among collinear orders", "method": {"name": "r²SCAN", "program": "our DFT code", "known_error": "On compounds of Ce, Yb and the actinides in our tests, it told rightly whether a magnet has a net moment or is an antiferromagnet in 29 of 41, and gave moments to 30 of 43 that have no magnetic order. Its competing phases and elements may have used any of our builds. Put on one zero, their energies agreed within 0.13 meV per atom in nine of ten, but about one magnetic run in fifty ended in another state."}, "notes": ["The moments are spins alone, and a site's is that within a sphere whose radius is about 0.4 of its atom's shortest bond.", "A label such as Ce1 counts that element's sites, in the structure's order.", "Pm and Ho are calculated as trivalent, with their 4f electrons held in the core, so those moments and levels are left out. Their PAW files are pslibrary's, regenerated with an added f projector that was set by agreement with VASP.", "r²SCAN leaves the 4f electron of trivalent Ce at the Fermi level, which can make an insulator a metal. A partly filled 4f shell has several states in r²SCAN, and a calculation can end in one that is up to 0.1 eV per atom above the lowest.", "r²SCAN can give a metal moments that are too large, or that the real one lacks, and can choose the wrong order.", "The moment on Ce is the spin alone, without the orbital moment, which opposes the spin and is usually larger."], "caution": "Some of these results are doubtful; see the notes after them.", "values": {"magnetic_order_without_the_4f_moments_of_Pm_and_Ho": "antiferromagnetic", "kind_of_order_is_decided_in_this_method": true, "net_moment_without_the_4f_moments_of_Pm_and_Ho_μB_per_formula_unit": 0.0, "site_moments_without_the_4f_moments_of_Pm_and_Ho_μB": {"Ce1": [0.61, -0.61], "Ce2": [0.37, -0.37]}, "list_of_orders": [{"order": "the ground state's order (spins opposed in none of the Ce1–Ce1 pairs at 3.55 Å, none of the Ce1–Ce2 pairs at 3.55 Å, half at 6.15 Å and half of the Ce1–Ce1 pairs at 6.15 Å)", "energy_meV_per_magnetic_atom": -3.7}, {"order": "parallel spins", "energy_meV_per_magnetic_atom": 0}, {"order": "spins opposed in half of the Ce1–Ce1 pairs at 3.55 Å, 1/4 of the Ce1–Ce2 pairs at 3.55 Å, 3/4 at 6.15 Å and 3/4 of the Ce1–Ce1 pairs at 6.15 Å", "energy_meV_per_magnetic_atom": 4.2}, {"order": "spins opposed in all of the Ce1–Ce1 pairs at 3.55 Å, half of the Ce1–Ce2 pairs at 3.55 Å, half at 6.15 Å and all of the Ce1–Ce1 pairs at 6.15 Å", "energy_meV_per_magnetic_atom": 12.8}]}, "structure": {"cell": {"a": 6.151, "b": 3.548, "c": 6.154, "beta": 109.38}, "sites": [["Ce", "1a", 0, 0, 0], ["Ce", "1f", 0, 0.5, 0.5], ["Pm", "1e", 0.5, 0.5, 0], ["Ho", "1g", 0.5, 0, 0.5], ["N", "2m", 0.247, 0, 0.7408], ["N", "2n", 0.2526, 0.5, 0.2587]], "relaxed_in": "r²SCAN", "starting_structure": "a calculated one from the Alexandria database"}, "ground_state": {"method": "r²SCAN", "program": "our DFT code", "energy_above_hull_meV_per_atom": 19}, "notes_on_the_results": {"notes": ["By their coarse meshes of k-points, the list's energies can be several meV off.", "Spins are parallel out to 3.55 Å, and opposed in half of the Ce1–Ce2 pairs at 6.15 Å and in half of the Ce1–Ce1 pairs at 6.15 Å. The spins form alternating (100) layers, 5.8 Å apart.", "This is the lowest state found from 14 collinear starts. The list's distances and energies, per Ce, are from rougher runs with fewer k-points, on the structure relaxed from parallel spins. With the full k-points, and relaxed only where that promised a gain, this state lies 4.9 meV per Ce below parallel spins. Relaxing this order promised next to no gain, so its structure is the one to which the parallel start relaxed. The list leaves out further states, from +8.1 up."]}}